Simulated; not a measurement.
{"formula": "Y7Al", "space_group": "Fm-3m", "property": "electric field gradients and quadrupole couplings", "method": {"name": "r²SCAN", "program": "dft", "known_error": "In our tests on 74 crystals, 83 quadrupole couplings of various elements lay typically 10% from the measured ones, and within 25% four times in five, though small ones can be far off."}, "notes": ["The gradients are for atoms at rest. Vzz is the tensor's principal value of largest size. A site's number counts its element's sites in the structure's order."], "values": {"sites": {"Y1": {"Vzz_1e21_V_per_m2": 0.0}, "Y2": {"Vzz_1e21_V_per_m2": 2.09, "asymmetry": 0.67, "Vzz_axis": "along ⟨100⟩"}, "Al": {"Vzz_1e21_V_per_m2": 0.0}}}, "structure": {"cell": {"a": 9.948}, "sites": [["Y", "4a", 0, 0, 0], ["Y", "24d", 0, 0.25, 0.25], ["Al", "4b", 0.5, 0.5, 0.5]], "relaxed_in": "r²SCAN", "starting_structure": "a calculated one from the Alexandria database"}, "ground_state": {"method": "r²SCAN", "program": "dft", "energy_above_hull_meV_per_atom": 140, "magnetic_order": "none"}, "run_times": {"this_property": ["r²SCAN single point with electric field gradients, 2 runs (8 atoms): 11 s (9×9×9 k-mesh) and 18 s (12×12×12 k-mesh) on 4 vCPUs (Intel Xeon)."]}}